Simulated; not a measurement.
{"formula": "Rb2PdBrCl3", "space_group": "Amm2", "property": "effective masses", "method": {"name": "r²SCAN+rVV10 without spin–orbit coupling or phonons, as the bare bands' conductivity masses, averaged over each edge's carriers at 300 K", "program": "The DFT code and BoltzTraP2 26.3.1"}, "notes": ["A carrier's mass is the harmonic mean over directions.", "The distance to the next band is the least at one k-point, among the states within 0.1 eV of the edge.", "Values are capped at 50 mₑ. A heavier mass is only rough, and the interpolation's noise can make it far too light.", "Coordinates of k are in the reciprocal axes of the conventional cell.", "The remaining notes are on the crystal's structure and ground state.", "In our tests on compounds of Rh, Ir, Pd, Pt or Au with oxygen or a halogen, the gap in r²SCAN+rVV10 was typically 30 to 50% narrower than HSE06's, which may itself be too wide."], "caution": "Some of these results are doubtful; see the notes after them.", "values": {"electron_mass_mₑ": 1.1, "electron_masses_by_direction_mₑ": {"along c": 0.71, "along b": 0.83, "along a": 11}, "electron_density_of_states_mass_mₑ": 1.7, "effective_density_of_conduction_states_at_300_K_per_cm3": 5.6e+19, "conduction_bottom_at": "zone-boundary point k = (0, 1, 0)", "distance_to_the_next_conduction_band_eV": 3.89, "hole_mass_mₑ": 6.4, "hole_masses_by_direction_mₑ": {"along a": 2.3, "along b": 48, "along c": "over 50"}, "hole_density_of_states_mass_mₑ": 7.6, "effective_density_of_valence_states_at_300_K_per_cm3": 5.2e+20, "valence_top_at": "zone-boundary point k = (0, 1, 0)", "distance_to_the_next_valence_band_eV": 0.09}, "structure": {"cell": {"a": 4.307, "b": 10.518, "c": 9.992}, "sites": [["Rb", "4d", 0, 0.2399, 0], ["Pd", "2b", 0.5, 0, 0.252], ["Br", "2b", 0.5, 0, 0.4965], ["Cl", "2b", 0.5, 0, 0.0181], ["Cl", "4e", 0.5, 0.2204, 0.2514]], "relaxed_in": "r²SCAN+rVV10", "starting_structure": "a calculated one from the Open Quantum Materials Database"}, "ground_state": {"method": "r²SCAN+rVV10", "program": "dft", "energy_above_hull_meV_per_atom": 1, "magnetic_order": "none"}, "notes_on_the_results": {"notes": ["Holes, whose edge lies at the zone-boundary point k = (0, 1, 0): 2.32 mₑ along a, 48.2 along b and 52 along c, with a harmonic mean of 6.37. Their density-of-states mass, with all bands and valleys, is 7.57 mₑ. At the edge's own wavevector, the next band lies 0.13 eV lower. Among the states within 0.1 eV of the edge, that vertical distance falls to about 0.09 eV.", "The gap of these bands, 1.67 eV, is well under HSE06's with spin–orbit coupling, 2.85, so their edges may be other states than the real ones, or have other shapes."], "on_the_method": {"known_error": "We have no test on bands as narrow as its holes', whose masses depend strongly on the functional, and whose real carriers often hop as small polarons."}}, "run_times": {"this_property": ["r²SCAN+rVV10 single point with band energies (7 atoms, 48 k-points, bands at 52 k-points): 15 s on 4 vCPUs (Intel Xeon).", "r²SCAN+rVV10 single point with band energies, 4 runs (7 atoms, 48 k-points): from 10 s to 22 s (both of those: bands at 320 k-points) on 16 vCPUs, summing to 58 s.", "BoltzTraP2, band interpolation and Boltzmann transport (7 atoms, 5 bands, 515 irreducible k-points): 5 s on 4 vCPUs (AMD EPYC).", "Together these used 17 vCPU-minutes."]}}